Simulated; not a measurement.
{"formula": "LaRh6Ge3Sb", "space_group": "P-6m2", "property": "band gap", "method": {"name": "HSE06, without phonons or spin–orbit coupling, but for the values that name the coupling", "program": "dft", "known_error": "In our tests HSE06 closed several narrow gaps, of up to 0.3 eV, and an optical one of 0.75 eV. A zero can also be false where the real crystal has a lower symmetry."}, "values": {"band_gap_eV": 0.0, "band_gap_with_spin_orbit_eV": 0.0}, "structure": {"cell": {"a": 7.306, "c": 3.924}, "sites": [["La", "1a", 0, 0, 0], ["Rh", "3j", 0.5376, 0.4624, 0], ["Rh", "3k", 0.1953, 0.8047, 0.5], ["Ge", "3k", 0.8006, 0.1994, 0.5], ["Sb", "1c", "1/3", "2/3", 0]], "relaxed_in": "r²SCAN", "starting_structure": "a calculated one from the Open Quantum Materials Database"}, "ground_state": {"method": "r²SCAN", "program": "dft", "energy_above_hull_meV_per_atom": 21, "band_gap_eV": 0.0, "band_gap_with_spin_orbit_eV": 0.0, "magnetic_order": "none"}, "notes_on_the_results": {"notes": ["When HSE06 is made self-consistent with spin–orbit coupling, there is still no gap."]}, "run_times": {"this_property": ["HSE06 single point with band energies (11 atoms, 112 k-points, bands at 10 k-points): 1.9 min on 16 vCPUs (AMD EPYC).", "r²SCAN+SOC single point with band energies (11 atoms, 225 k-points, with a search for the band edges over many further k-points): 31 s on 16 vCPUs (AMD EPYC).", "HSE06+SOC single point with band energies (11 atoms, 112 k-points, bands at 5 k-points): 7.2 min on 32 vCPUs (AMD EPYC).", "Together these used 4.5 vCPU-hours."]}}